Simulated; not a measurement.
{"formula": "Mg2Ga4Al", "space_group": "I4/mmm", "property": "plasma frequency and Fermi velocity", "method": {"name": "r²SCAN", "program": "The DFT code and BoltzTraP2 26.3.1", "known_error": "In our tests on 28 metals, its plasma frequencies missed the measured ones by 13% in the median and were mostly too high, most of all in the magnets Fe and FeSn, at 1.7 and 2.6 times the measured."}, "notes": ["BoltzTraP2 interpolated the bands from 511 irreducible k-points. The sums over the Fermi surface are at 300 K, without spin–orbit coupling. The plasma frequency is Drude's, unscreened. All electrons are taken to have one mean free path λ, which isn't calculated. Correlations that make electrons heavier are left out."], "structure": {"cell": {"a": 8.644, "c": 7.005}, "sites": [["Mg", "8h", 0.2033, 0.2033, 0], ["Ga", "16n", 0, 0.2993, 0.3161], ["Al", "4e", 0, 0, 0.2089]], "relaxed_in": "r²SCAN", "starting_structure": "a calculated one, made by putting other elements into a structure from the Materials Project or the Crystallography Open Database and relaxing it with the learned potential PET-OMat"}, "values": {"plasma_frequency_eV": 5.0, "rms_fermi_velocity_1e5_m_per_s": 8.89, "resistivity_times_mean_free_path_1e-16_ohm_m2": 18.6, "lowest_plasma_frequency_eV": 3.97, "highest_plasma_frequency_eV": 5.44, "resistivity_times_mean_free_path_along_best_axis_1e-16_ohm_m2": 16.1, "resistivity_times_mean_free_path_along_worst_axis_1e-16_ohm_m2": 27.4}, "ground_state": {"method": "r²SCAN", "program": "dft", "energy_above_hull_meV_per_atom": 19, "magnetic_order": "none"}, "notes_on_the_results": {"notes": ["The plasma frequency is 5.44 eV in the ab plane and 3.97 along c, with a root mean square of 5.00. On their own k-mesh, these sums have 0.23 states per eV and atom at the Fermi level.", "The resistivity times λ is 16.1 × 10⁻¹⁶ Ω m² in the ab plane and 27.4 along c, with a harmonic mean of 18.6."]}, "run_times": {"this_property": ["r²SCAN single point with band energies, 7 runs (14 atoms, 192 k-points): from 6 s (bands at 40 k-points) to 25 s (bands at 320 k-points) on 16 vCPUs, summing to 2.0 min.", "BoltzTraP2, band interpolation and Boltzmann transport, 4 runs (14 atoms, 6 bands): from 11 s (40 irreducible k-points) to 16 s (511 irreducible k-points) on 4 vCPUs (Intel Xeon), summing to 52 s.", "Together these used 35 vCPU-minutes."]}}